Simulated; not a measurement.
{"formula": "Rb4Hf5O12", "space_group": "P-3m1", "property": "electric field gradients and quadrupole couplings", "method": {"name": "r²SCAN", "program": "dft", "known_error": "In our tests on 74 crystals, 83 quadrupole couplings of various elements lay typically 10% from the measured ones, and within 25% four times in five, though small ones can be far off."}, "notes": ["The gradients are for atoms at rest. Vzz is the tensor's principal value of largest size. A coupling is the size of eQVzz/h, for the isotope's tabulated quadrupole moment Q (Stone, IAEA, INDC(NDS)-0833, 2021). A site's number counts its element's sites in the structure's order.", "Spin–orbit coupling is left out, which can move the gradients at and beside Hf. In our tests it moved some heavy elements' by next to nothing, and Bi's in Bi₂Se₃ by over half.", "The remaining notes are on the crystal's structure and ground state.", "The gap in r²SCAN is typically 20 to 30% too narrow, by our tests."], "values": {"sites": {"Rb1": {"Vzz_1e21_V_per_m2": 5.9, "asymmetry": 0.0, "Vzz_axis": "along c", "isotope": "87Rb", "quadrupole_coupling_size_MHz": 19.0, "highest_NQR_line_MHz": 9.52}, "Rb2": {"Vzz_1e21_V_per_m2": 5.69, "asymmetry": 0.0, "Vzz_axis": "along c", "isotope": "87Rb", "quadrupole_coupling_size_MHz": 18.4, "highest_NQR_line_MHz": 9.19}, "Hf1": {"Vzz_1e21_V_per_m2": -7.92, "asymmetry": 0.0, "isotope": "177Hf", "quadrupole_coupling_size_MHz": 645, "highest_NQR_line_MHz": 138}, "Hf2": {"Vzz_1e21_V_per_m2": -12.7, "asymmetry": 0.0, "isotope": "177Hf", "quadrupole_coupling_size_MHz": 1035, "highest_NQR_line_MHz": 222}, "Hf3": {"Vzz_1e21_V_per_m2": 3.04, "asymmetry": 0.0, "isotope": "177Hf", "quadrupole_coupling_size_MHz": 248, "highest_NQR_line_MHz": 53.1}, "O1": {"Vzz_1e21_V_per_m2": 1.12, "asymmetry": 0.14, "isotope": "17O", "quadrupole_coupling_size_MHz": 0.696, "highest_NQR_line_MHz": 0.208}, "O2": {"Vzz_1e21_V_per_m2": 1.67, "asymmetry": 0.47, "isotope": "17O", "quadrupole_coupling_size_MHz": 1.04, "highest_NQR_line_MHz": 0.299}}}, "structure": {"cell": {"a": 5.85, "c": 10.396}, "sites": [["Rb", "2c", 0, 0, 0.3324], ["Rb", "2d", "1/3", "2/3", 0.1207], ["Hf", "1a", 0, 0, 0], ["Hf", "2d", "1/3", "2/3", 0.4772], ["Hf", "2d", "1/3", "2/3", 0.7853], ["O", "6i", 0.1655, 0.8345, 0.8793], ["O", "6i", 0.49, 0.51, 0.6218]], "relaxed_in": "r²SCAN", "starting_structure": "a calculated one from the Open Quantum Materials Database"}, "ground_state": {"method": "r²SCAN", "program": "dft", "energy_above_hull_meV_per_atom": 0, "magnetic_order": "none"}, "run_times": {"this_property": ["r²SCAN single point with electric field gradients (21 atoms, 196 k-points): 36 s on 4 vCPUs (Intel Xeon)."]}}